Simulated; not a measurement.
{"material": "amorphous SiO₂/largely crystalline HfO₂ with an oxide layer of 50% Nb and 50% P", "family": "dipole layers between amorphous silica and largely crystalline hafnia", "design": {"dopant": "P", "codopant": "Nb", "share": 50}, "added_cations_1e14_per_cm2": {"Nb": 3.63, "P": 3.63}, "method": "Learned potentials made this structure. NEP89 quenched the two films, and PET-MAD relaxed them, and then, with every mass set to 25 u, melted the middle of the stack at 5000 K, held it at 3200 K for 4.5 ps, cooled it to 1400 K in 9 ps and then to 100 K, and relaxed it. r²SCAN at 500 eV (PAW, Γ point, dipole correction) then relaxed it for up to 12 steps, towards 0.12 eV/Å. Atoms tagged 0 stayed where the potentials put them, and those tagged 2 moved as one body. The undoped stacks' and crystalline oxides' values were calculated beforehand in the DFT code, with the same PAW files. A threshold shift is the vacuum step of a blank, which is the same stack with a layer of HfO₂, less this stack's. In trials with P alone, no chain of bonds joined the silica to the hafnia in 3 of 16 cells. The shift of such a cell is that of two separate faces with the oxide between them, and not of a bonded gate stack.", "check_against_measurements": "This method missed its check: for six elements, differences between mean shifts were 0.32 V off, where 0.25 was allowed and predicting no change gives 0.44. That supports a large change's direction, and not its size. The other quantities are unchecked. No measured shift was compared for Nb. No measured shift was compared for P.", "limits": "There is no silicon channel, gate metal or fixed charge, and the layer was put at the interface by hand. The potentials have no explicit long-range electrostatics. PET-MAD's energies favour large dipoles more than r²SCAN's do, so it probably exaggerates differences between layers. The slab's free faces can set its gap. The melt's height is fixed by an assumed volume for each oxide, which the added thickness mostly repeats.", "note": "This is one small glass. Its step scatters from glass to glass by 0.6 to 1.2 V, depending on the layer, so only the mean of many is a prediction. A state's shares are as the DFT code divides it among the atoms, and another division would give other shares.", "zero_of_the_shifts": "The blank only adds HfO₂ to HfO₂, which should shift nothing, yet its vacuum step lies 0.26 ± 0.05 V from that of the stack with no layer, for an unknown cause. So the zero of these shifts is unsure by about that much, and those from the blank were mostly more negative than the measured ones.", "threshold_shift_of_all_cells_V": {"mean": -0.368, "standard_error": 0.099, "cells": 125, "mean_from_the_stack_with_no_layer": -0.098}, "r2SCAN": {"vacuum_step_hafnia_less_silica_eV": -1.669, "slab_gap_eV": 3.851, "highest_filled_state_shares": {"Si": 0.01, "O": 0.94, "Hf": 0.0, "P": 0.05, "Nb": 0.0}, "lowest_empty_state_shares": {"Si": 0.0, "O": 0.33, "Hf": 0.13, "P": 0.0, "Nb": 0.53}, "threshold_shift_V": 0.428, "largest_force_left_eV_per_angstrom": 0.107, "dopants": {"Nb": {"effective_coordination_number": 3.75, "oxygen_bond_angstrom": 1.858, "share_of_its_oxygens_on_Si": 0.25, "share_of_its_oxygens_on_Hf": 0.5}, "P": {"effective_coordination_number": 3.92, "oxygen_bond_angstrom": 1.535, "share_of_its_oxygens_on_Si": 0.33, "share_of_its_oxygens_on_Hf": 0.47}}, "Si_O_Si_bridges": 43, "oxygens_on_one_Si": 10, "O_O_bonds": 0}, "structure_from_the_learned_potentials": {"cell_angstrom": [10.5, 10.5, 30.0], "elements": "Si Si O O O O Si Si O Si Si Si O O Si O O O O O Si Si Si O Si Si O O Si Si O Si O O O O O Si Si O O O O O O O O O O O Si O Si O O O Si O O O Si O O O O O O O O Si Si O O O O O Hf Hf Hf O O O Hf O O O O O Hf O Hf O Hf O O O O Hf O O Hf O Hf Hf Hf O O Hf Hf O Hf O O O O O Hf O O O O O Hf Hf Hf O Hf O Hf O O O O O O Hf O O O O O Hf O Hf O O O O O O O O O O O P O Nb O O P O P O Nb O P Nb O O Nb O", "tags": "1110111010001000001010101001111100010000111001100100101001011110011001011121111112121222212121211222122211121122221211122121211222111122222211211111111111111111111111111111", "positions_angstrom": [[1.853, 0.419, 12.298], [8.132, 1.019, 9.171], [1.852, 5.612, 9.362], [2.651, 1.291, 7.193], [4.258, 8.746, 13.537], [8.736, 0.344, 12.889], [5.444, 8.585, 12.444], [8.625, 1.405, 6.083], [7.953, 5.643, 11.353], [2.862, 2.906, 7.123], [1.826, 6.92, 8.476], [10.411, 3.842, 6.034], [5.372, 7.006, 12.078], [6.499, 3.457, 7.356], [7.624, 4.631, 7.401], [4.256, 3.054, 6.202], [7.015, 5.874, 6.577], [8.949, 10.359, 5.661], [5.695, 6.028, 9.728], [7.37, 8.236, 5.535], [9.461, 10.17, 11.615], [3.783, 0.12, 7.23], [2.677, 4.384, 9.943], [3.461, 9.398, 6.199], [7.145, 0.286, 13.26], [7.291, 8.768, 8.741], [8.755, 1.414, 7.726], [3.699, 5.152, 10.961], [0.771, 3.373, 12.244], [7.295, 6.08, 9.972], [1.325, 1.892, 12.638], [4.552, 6.496, 10.757], [2.096, 7.242, 5.33], [6.136, 8.044, 7.851], [7.091, 1.838, 5.597], [4.258, 0.939, 16.46], [9.135, 4.276, 6.946], [0.604, 6.722, 5.817], [6.324, 7.329, 6.388], [3.176, 3.6, 8.582], [2.202, 10.224, 13.726], [0.566, 10.138, 11.725], [7.38, 2.233, 9.947], [7.843, 4.937, 8.964], [9.776, 2.42, 5.451], [7.615, 7.685, 9.884], [1.174, 8.074, 9.457], [1.421, 3.504, 6.616], [3.222, 7.095, 7.653], [7.038, 3.378, 12.112], [3.409, 7.758, 6.175], [8.639, 8.682, 7.782], [8.324, 4.393, 12.28], [4.869, 7.239, 5.666], [5.245, 9.42, 11.042], [10.0, 7.893, 5.552], [8.78, 8.806, 6.134], [2.924, 10.449, 11.153], [7.026, 10.352, 8.989], [6.87, 3.378, 15.903], [2.674, 8.68, 13.724], [6.753, 9.205, 13.131], [1.646, 3.607, 10.914], [5.224, 0.85, 7.006], [3.758, 9.966, 8.691], [0.112, 6.073, 11.43], [5.002, 2.656, 10.684], [0.204, 5.249, 5.197], [0.657, 6.54, 7.434], [3.835, 9.441, 10.224], [5.748, 2.313, 6.484], [9.215, 0.442, 10.216], [3.906, 2.473, 20.797], [6.437, 2.362, 21.105], [7.949, 2.472, 24.798], [3.472, 7.716, 20.132], [7.553, 5.842, 19.268], [7.722, 2.251, 19.403], [5.331, 7.739, 20.641], [0.446, 7.608, 18.798], [3.785, 4.754, 19.288], [2.699, 5.976, 24.792], [1.54, 7.76, 20.42], [10.391, 2.475, 24.741], [0.995, 0.711, 16.35], [7.951, 5.97, 24.793], [2.693, 9.476, 24.795], [10.345, 7.727, 22.784], [9.096, 7.724, 24.371], [8.701, 5.682, 17.558], [6.509, 9.472, 23.27], [1.145, 2.448, 21.158], [9.097, 0.721, 24.373], [1.243, 5.932, 21.169], [7.622, 4.218, 22.981], [6.138, 5.913, 21.033], [6.747, 6.444, 15.86], [3.843, 0.723, 24.371], [5.095, 0.722, 22.786], [7.624, 0.719, 22.985], [2.777, 0.47, 17.656], [5.096, 7.721, 22.784], [3.843, 7.724, 24.368], [3.845, 4.224, 24.372], [10.493, 0.838, 20.708], [5.978, 9.54, 21.122], [0.872, 4.576, 18.707], [1.26, 5.976, 23.265], [7.446, 9.601, 18.586], [7.262, 7.886, 19.589], [6.509, 5.97, 23.27], [7.623, 7.723, 22.983], [5.095, 4.222, 22.788], [10.346, 0.723, 22.785], [1.036, 9.553, 21.155], [10.392, 5.976, 24.738], [5.061, 4.002, 20.621], [8.768, 0.236, 19.719], [6.671, 3.999, 19.184], [2.373, 7.727, 22.976], [2.374, 0.726, 22.979], [3.657, 0.01, 19.376], [6.508, 2.469, 23.271], [8.106, 4.777, 15.66], [1.257, 9.476, 23.266], [9.283, 2.63, 20.535], [4.928, 0.813, 20.602], [10.387, 9.476, 24.74], [1.26, 2.475, 23.268], [2.698, 2.476, 24.796], [6.693, 0.914, 14.648], [8.954, 2.185, 17.749], [9.108, 5.405, 20.287], [5.705, 6.474, 18.17], [5.134, 9.472, 24.738], [9.096, 4.22, 24.368], [5.14, 2.472, 24.744], [5.142, 5.976, 24.744], [7.944, 9.472, 24.803], [2.374, 4.225, 22.981], [4.415, 3.701, 16.685], [0.168, 4.219, 20.635], [10.346, 4.221, 22.782], [0.207, 6.057, 17.65], [9.818, 3.467, 15.39], [3.612, 7.778, 10.259], [2.82, 8.855, 17.342], [0.814, 0.482, 18.87], [2.591, 2.413, 18.196], [1.022, 4.285, 13.631], [8.904, 9.752, 17.205], [1.888, 7.852, 12.601], [4.497, 2.639, 14.048], [6.436, 1.032, 11.978], [2.313, 7.878, 15.12], [0.551, 4.326, 15.119], [1.725, 3.994, 16.02], [10.061, 0.703, 17.453], [9.297, 8.556, 11.571], [2.343, 6.384, 17.133], [5.891, 7.204, 16.842], [4.449, 7.28, 16.142], [2.964, 7.63, 16.5], [6.305, 8.653, 17.104], [0.511, 7.72, 11.247], [8.281, 4.992, 13.755], [6.346, 2.357, 11.156], [2.994, 4.088, 17.688], [6.329, 0.769, 18.941], [0.056, 5.761, 15.548], [5.351, 2.183, 15.456], [9.67, 3.497, 11.98]]}, "structure_after_r2SCAN": {"cell_angstrom": [10.5, 10.5, 30.0], "elements": "Si Si O O O O Si Si O Si Si Si O O Si O O O O O Si Si Si O Si Si O O Si Si O Si O O O O O Si Si O O O O O O O O O O O Si O Si O O O Si O O O Si O O O O O O O O Si Si O O O O O Hf Hf Hf O O O Hf O O O O O Hf O Hf O Hf O O O O Hf O O Hf O Hf Hf Hf O O Hf Hf O Hf O O O O O Hf O O O O O Hf Hf Hf O Hf O Hf O O O O O O Hf O O O O O Hf O Hf O O O O O O O O O O O P O Nb O O P O P O Nb O P Nb O O Nb O", "tags": "1110111010001000001010101001111100010000111001100100101001011110011001011121111112121222212121211222122211121122221211122121211222111122222211211111111111111111111111111111", "positions_angstrom": [[2.005, 0.359, 12.308], [8.195, 0.959, 9.169], [1.874, 5.613, 9.368], [2.651, 1.291, 7.193], [4.479, 8.907, 13.474], [8.982, 0.291, 12.779], [5.625, 8.602, 12.374], [8.625, 1.405, 6.083], [8.107, 5.618, 11.334], [2.862, 2.906, 7.123], [1.826, 6.92, 8.476], [10.411, 3.842, 6.034], [5.443, 7.01, 12.105], [6.499, 3.457, 7.356], [7.624, 4.631, 7.401], [4.256, 3.054, 6.202], [7.015, 5.874, 6.577], [8.949, 10.359, 5.661], [5.759, 6.028, 9.777], [7.37, 8.236, 5.535], [9.663, 10.068, 11.513], [3.783, 0.12, 7.23], [2.73, 4.397, 9.935], [3.461, 9.398, 6.199], [7.412, 0.221, 13.201], [7.291, 8.768, 8.741], [8.755, 1.414, 7.726], [3.731, 5.175, 10.965], [0.978, 3.321, 12.26], [7.363, 6.082, 9.995], [1.485, 1.829, 12.655], [4.613, 6.504, 10.788], [2.096, 7.242, 5.33], [6.136, 8.044, 7.851], [7.091, 1.838, 5.597], [4.801, 0.84, 16.468], [9.135, 4.276, 6.946], [0.604, 6.722, 5.817], [6.324, 7.329, 6.388], [3.176, 3.6, 8.582], [2.276, 10.135, 13.741], [0.768, 10.098, 11.604], [7.589, 2.198, 10.02], [7.843, 4.937, 8.964], [9.776, 2.42, 5.451], [7.654, 7.696, 9.894], [1.225, 8.064, 9.476], [1.421, 3.504, 6.616], [3.222, 7.095, 7.653], [7.294, 3.342, 12.195], [3.409, 7.758, 6.175], [8.639, 8.682, 7.782], [8.545, 4.408, 12.295], [4.869, 7.239, 5.666], [5.421, 9.379, 10.938], [10.0, 7.893, 5.552], [8.78, 8.806, 6.134], [3.145, 10.456, 11.214], [7.026, 10.352, 8.989], [7.366, 3.291, 15.898], [2.922, 8.654, 13.738], [6.986, 9.154, 13.018], [1.771, 3.534, 10.886], [5.224, 0.85, 7.006], [3.758, 9.966, 8.691], [0.31, 5.995, 11.539], [5.232, 2.728, 10.758], [0.204, 5.249, 5.197], [0.657, 6.54, 7.434], [3.956, 9.442, 10.214], [5.748, 2.313, 6.484], [9.314, 0.26, 10.101], [4.611, 2.222, 20.76], [7.148, 2.132, 21.073], [8.661, 2.213, 24.76], [4.096, 7.5, 20.178], [8.233, 5.593, 19.274], [8.392, 2.034, 19.333], [5.983, 7.466, 20.551], [1.027, 7.37, 18.804], [4.387, 4.53, 19.309], [3.412, 5.718, 24.753], [2.16, 7.512, 20.405], [11.103, 2.216, 24.703], [1.605, 0.382, 16.356], [8.663, 5.712, 24.755], [3.405, 9.217, 24.757], [11.057, 7.469, 22.746], [9.808, 7.465, 24.332], [9.327, 5.418, 17.572], [7.221, 9.213, 23.232], [1.835, 2.21, 21.126], [9.809, 0.462, 24.335], [1.92, 5.674, 21.144], [8.334, 3.96, 22.943], [6.796, 5.661, 21.008], [7.314, 6.389, 16.065], [4.555, 0.464, 24.333], [5.807, 0.463, 22.748], [8.336, 0.461, 22.946], [3.394, 0.298, 17.699], [5.808, 7.462, 22.746], [4.555, 7.466, 24.33], [4.558, 3.965, 24.334], [11.184, 0.608, 20.682], [6.689, 9.263, 21.033], [1.486, 4.42, 18.684], [1.972, 5.718, 23.226], [8.114, 9.356, 18.672], [8.03, 7.606, 19.593], [7.221, 5.712, 23.231], [8.335, 7.464, 22.944], [5.807, 3.964, 22.75], [11.059, 0.464, 22.747], [1.72, 9.313, 21.131], [11.104, 5.717, 24.7], [5.73, 3.762, 20.58], [9.457, 0.014, 19.706], [7.308, 3.768, 19.12], [3.085, 7.469, 22.938], [3.086, 0.468, 22.941], [4.332, -0.201, 19.371], [7.22, 2.21, 23.233], [8.57, 4.704, 15.649], [1.969, 9.218, 23.227], [9.993, 2.388, 20.435], [5.638, 0.566, 20.567], [11.099, 9.218, 24.702], [1.972, 2.217, 23.229], [3.41, 2.217, 24.758], [7.099, 0.803, 14.64], [9.572, 1.85, 17.656], [9.719, 5.112, 20.344], [6.187, 6.402, 18.337], [5.846, 9.213, 24.7], [9.808, 3.962, 24.33], [5.852, 2.213, 24.706], [5.854, 5.717, 24.706], [8.657, 9.214, 24.765], [3.086, 3.966, 22.943], [4.896, 3.613, 16.649], [0.838, 3.978, 20.6], [11.058, 3.963, 22.744], [0.815, 5.876, 17.584], [10.262, 3.461, 15.339], [3.678, 7.791, 10.294], [3.402, 8.692, 17.41], [1.48, 0.24, 18.859], [3.127, 2.25, 18.183], [1.43, 4.232, 13.589], [9.532, 9.374, 17.26], [2.114, 7.772, 12.677], [4.951, 2.562, 14.047], [6.606, 1.013, 12.011], [2.825, 7.818, 15.163], [1.011, 4.306, 15.086], [2.147, 3.949, 16.028], [10.681, 0.354, 17.456], [9.514, 8.453, 11.574], [2.92, 6.244, 17.102], [6.394, 7.125, 16.996], [5.012, 7.172, 16.173], [3.518, 7.516, 16.504], [6.763, 8.577, 17.28], [0.728, 7.631, 11.307], [8.576, 5.051, 13.755], [6.559, 2.364, 11.226], [3.518, 3.943, 17.725], [7.007, 0.567, 18.93], [0.566, 5.761, 15.476], [5.825, 2.112, 15.438], [9.88, 3.483, 12.044]]}, "run_times": ["melt and quench of 2 cells with the learned potential PET-MAD, 64 runs (172 atoms): 2,159 to 6,848 s each on 4 vCPUs (AMD EPYC, Intel Xeon).", "r²SCAN relaxation, 127 runs (172 atoms): 137 to 785 s each on 16 vCPUs (AMD EPYC, Intel Xeon).", "HSE06 single point, 4 runs (172 atoms): 536 to 922 s each on 16 vCPUs (AMD EPYC, Intel Xeon)."]}